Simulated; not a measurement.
{"formula": "ScNiSi", "space_group": "Pnma", "property": "surface energy and work function", "of": {"face": "(0 0 1)", "termination": "Sc, with Si at 0.76 Å beneath it as cut"}, "method": {"name": "r²SCAN on a slab", "program": "dft", "known_error": "In our r²SCAN tests, work functions were 0.2 eV too low on average and up to 0.7 (37 faces of 16 crystals), and five elements' mean surface energies within 21% of measurement; compounds' are untested."}, "notes": ["The slab has no spin, so any moment that Ni would take up at the face is left out.", "The surface stress is rough: in our test on one face of a metal, it went from 0.8 to 1.9 N/m with the mesh and the thickness.", "The cut breaks 23.5 Sc–Ni (2.74 to 2.87 Å), 23.5 Sc–Si (2.78 to 2.96 Å), 7.8 Ni–Si (2.39 Å) and 7.8 Sc–Sc (3.27 Å) bonds per nm², for the two new faces together.", "The slab is bare and stoichiometric. A learned potential (PET-OMat) chose its cut and starting positions, from which r²SCAN relaxed it. A reconstruction may have been missed, and no other thickness was tried."], "values": {"surface_energy_J_per_m2": 2.2, "work_function_eV": 3.15, "tensile_surface_stress_averaged_over_directions_N_per_m": 1.4, "outer_atoms_move_out_from_slab_middle_A": {"Sc": -0.2}}, "structure": {"cell": {"a": 6.413, "b": 3.987, "c": 6.909}, "sites": [["Sc", "4c", 0.0075, 0.25, 0.203], ["Ni", "4c", 0.3172, 0.25, 0.9211], ["Si", "4c", 0.1989, 0.25, 0.5936]], "relaxed_in": "r²SCAN", "starting_structure": "a calculated one from the Materials Project", "slab": {"atoms": 24, "thickness_A": 13.8, "surface_cell": {"a": 3.99, "b": 6.41, "gamma": 90.0}}}, "ground_state": {"method": "r²SCAN", "program": "dft", "energy_above_hull_meV_per_atom": 0, "magnetic_order": "none"}, "run_times": {"this_property": ["The learned potential PET-OMat, first guess at the structure, which DFT may not use (12 atoms): 14 s on 4 vCPUs (AMD EPYC).", "The learned potential PET-OMat, screening and relaxations of candidate slabs, 3 runs (at most 112 atoms): from 46 s (1 face) to 4.9 min (14 faces) on 16 vCPUs (AMD EPYC), summing to 6.4 min.", "r²SCAN relaxation in a fixed cell, 3 runs (cell with vacuum, 5 steps): from 35 s (24 atoms, 60 k-points) to 73 s (36 atoms, 40 k-points) on 16 vCPUs (AMD EPYC), summing to 2.7 min.", "r²SCAN single point, 6 runs: from 24 s (12 atoms, 1,260 k-points) to 52 s (24 atoms, 126 k-points, cell with vacuum) on 16 vCPUs (AMD EPYC), summing to 3.5 min.", "Together these used 3.4 vCPU-hours.", "These runs were for 3 cuts of its faces together."]}}